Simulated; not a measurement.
{"formula": "Zn", "space_group": "P6_3/mmc", "property": "the optical frequencies, with the atoms that move in each", "method": {"name": "lattice dynamics at Γ, starting from the crystal as relaxed in PBE+D3", "program": "our DFT code", "run_in": "PBE+D3", "as_run": ["Our DFT code calculated the vibrations at Γ by perturbation theory in PBE+D3, for the relaxed crystal."], "in_general": "The harmonic frequencies at the zone centre of the primitive cell are calculated in the ground state's own method and magnetic order, for a metal or an insulator. They leave out the longitudinal shift, anharmonicity and the rest of the zone, so they can't show that a crystal is stable. Against 15 or more crystals' measurements, r²SCAN's and HSE06's highest frequency was typically 2 or 3% off, more if soft. Our DFT code gives the force constants, or VASP the forces on displaced atoms, from which our own scripts take them. The scripts impose the crystal's symmetry and the acoustic sum rule, and find the modes."}, "notes": ["Our DFT code calculated the vibrations at Γ by perturbation theory in PBE+D3, for the relaxed crystal."], "values": {"lowest_optical_vibration_at_Γ_in_cm⁻¹": 80, "highest_vibration_at_Γ_without_the_longitudinal_shift_in_cm⁻¹": 171}, "structure": {"cell": {"a": 2.625, "c": 4.759}, "sites": [["Zn", "2c", "1/3", "2/3", 0.25]], "relaxed_in": "PBE+D3", "starting_structure": "a measured one from the Crystallography Open Database"}, "notes_on_the_results": {"notes": ["Optical vibrations at Γ in cm⁻¹: 80 (×2), 171.", "The root mean square of all the frequencies at Γ, with the three acoustic ones as zero, is 84 cm⁻¹."]}, "run_times": {"this_calculation": ["Our DFT code, PBE+D3 DFPT Γ-point phonons with their ground state (2 atoms, 8,750 k-points): 12 s on 16 vCPUs (AMD EPYC)."]}}